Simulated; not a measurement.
{"step": "WCl5* → WCl4* + Cl*", "covered_by": "N(CH3)2*, 4 in the cell, or 3.2 a nm²", "face": "tetragonal WSi₂(112)", "about": "Part of a network of reactions for the thermal atomic layer deposition of WSi2 on itself. The slab was cut from the crystal at rev-vdW-DF2's lattice (a = 3.226, c = 7.858 Å), and is 8.4 Å thick, with its lowest 57% of atoms held and Si outermost. In rev-vdW-DF2 it had the lowest surface energy of 19 endings of 9 low-index faces that aren't polar, each in its smallest cell, at chemical potentials midway between those of the film's equilibria with its two neighbouring solids. In rev-vdW-DF2's tests of this slab with Cl, CO and an adatom, a finer k-mesh than the energies' moved an energy of adsorption by up to 0.005 eV (0.3%), a wider cell (where the site was the same) by 0.04 eV (2.4%), and more held layers by 0.09 eV (5.5%), where the percentages are of those energies' mean size. Its outer atoms shift off their symmetric places, in patterns that lie within 0.02 eV a cell of one another. The film is taken to be this form of the crystal, though it may grow in another, or be amorphous.", "method": "Plane-wave PAW DFT in our DFT code. rev-vdW-DF2 made the structures and vibrations, from starts that learned potentials proposed, and r²SCAN+rVV10, optB88-vdW and RPBE are single points on those structures. optB88-vdW is close kin to rev-vdW-DF2, so their agreement shows little. RPBE has no dispersion, so it binds large fragments too weakly, to the slab and to each other. A star marks what is adsorbed. Energies are electronic, with no zero-point energy unless they say so. PET-MAD ran with D3 dispersion. The slab is W24Si60, with its lowest 48 atoms held, in a cell of 1.24 nm² by 25 Å, with a dipole correction. Its k-mesh is 2×2 shifted for structures and 3×3 for energies, which are extrapolated from a Gaussian smearing of 0.2 eV. Each energy had a search for lower electronic states. rev-vdW-DF2's also tested for a magnet, and the other methods have spin only where it found one. In a bond or a structure the slab's atoms are marked (s) and the layer's (l), and z is from the slab's highest atom under the layer alone. Atoms count as bonded within 1.22 times the sum of their covalent radii plus 0.1 Å, and hollows of different stacking aren't told apart. Wavenumbers are with the slab held still, so by the reduced mass the stretch of a bond to one of its atoms is too low, by up to about half where that atom is much the lighter. The layer is held still too, so the stretch of a heavy atom's bond to one of its light atoms can be several times too low. The layer's copies are spectators, and whatever the equation names is added to them. Every structure has that same count, which stay whole on the slab but are arranged anew, and its energy is taken against the layer alone, as its own search arranged it, which needn't be the lowest way. What is added can squeeze the spectators into the rest of a small cell, which can cost more than on a wide face at this coverage. Only a metal atom that is added, bare or in a complex, may bond to spectators, and not if one of its ligands is their like. Any other bond to one counts as another species, and so as another step. Whether such a layer would form, or last at a process's temperature, isn't tested here. Each reactant and product is at its lowest found, in a cell of its own with the whole layer. But WCl5* was sought by landing the free molecule, so a lower form may lie behind a barrier. A path may pass through such a form, and the values still count from the given one.", "the_layer_alone_in_rev-vdW-DF2": {"copies_by_their_bonds": {"N to 1 Si": 4}}, "search": "The learned potential PET-MAD began 18 scans and 40 guesses with the bonds half made, tried tops in 64 further arrangements of the spectators, and refined the lowest. DFT tried 2 of its lowest paths, and a lower one may exist. Moves between sites, of the spectators too, are taken to be faster than the step.", "known_errors": ["Against 15 barriers of small molecules on Ru, Rh, Ir and NiAl, derived from measurements (three are those of functionals that match molecular beams, one of them RPBE), the mean absolute error was 0.41 eV (46% of the mean size) in rev-vdW-DF2, 0.50 (55%) in r²SCAN+rVV10, 0.35 (39%) in optB88-vdW and 0.16 (18%) in RPBE. On average rev-vdW-DF2 put the 7 from the gas 0.56 eV (77%) too low, the 5 splittings on the surface 0.29 eV (31%) too low and the 3 recombinations 0.28 eV (22%) too high. In rev-vdW-DF2, 29 differences between them of over 0.2 eV (0.87 on average) were 58% off, and 86% had the right sign. So rev-vdW-DF2 missed our pass mark (0.2 eV and 25%, with differences under 50% off and 85% right in sign). RPBE met it. Trends between faces are barely tested. No measured case had a halogen, a precursor or a large ligand, or was on Mo or a silicide.", "In all 26 whole reactions that were checked against tabulated enthalpies (of metal halides, carbonyls and RuO₄), all four methods put the way from the gaseous precursor to the film too far uphill, by a mean 1.6 to 1.9 eV a molecule (47% to 57% of the mean size). Their spread doesn't show this error, and how it's shared among the steps is unknown.", "That check is of clean faces. Among spectators only two values were checked, water's binding among O on Ru and CO's barrier to burning among O on Rh (with 0.44 of a layer, against the measured 0.5), and the mean absolute error was 0.18 eV (20% of the mean size) in rev-vdW-DF2, 0.33 (37%) in r²SCAN+rVV10, 0.18 (21%) in optB88-vdW and 0.27 (30%) in RPBE. These are too few for a pass.", "A lower arrangement may exist. A fragment that is no step's reactant has seldom had such a start.", "Of 161 random states and tops on covered faces, a search twice as long from another seed found one lower by over 0.1 eV for 29 (18%), by 1.12 eV at most, and only a higher one for 25. It found one for 1 of the 2 that had none.", "In 14 random cases with no spin in the narrower cells, VASP's r²SCAN+rVV10 gave the saddles' heights over their two ends within 0.008 eV of this program's on average (1.0% of their mean size), and 0.04 eV at worst."], "outcome": "On the lowest proposed path DFT couldn't converge this step's saddle, so the barrier is only an estimate, which may be too high or too low. The top is no stationary point: DFT relaxed it with its reacting coordinates held where PET-MAD's path was highest, and with springs on any other bond within the adsorbate that was about to part. Its distances from the slab were held too, as a first relaxation slid away from that point or was otherwise unsound. ", "top_above_the_reactants_eV": {"clean": {"rev-vdW-DF2": 0.1, "r²SCAN+rVV10": 0.07, "optB88-vdW": 0.08, "RPBE": -0.04}}, "top_above_the_free_molecule_eV": {"clean": {"rev-vdW-DF2": -2.8, "r²SCAN+rVV10": -3.12, "optB88-vdW": -2.8, "RPBE": -1.35}}, "entrance": "PET-MAD pressed the molecule through the layer onto the slab and lifted it off in several ways, and DFT relaxed only the highest point of the lowest one or two, with the height of its centre held and springs that keep its bonds from stretching far, which can raise it. A point whose layer then moved by over 0.8 Å is passed over, so the easiest way in may be lower. It lay 5.1 Å from the slab, and at -0.58 eV against the free molecule in rev-vdW-DF2. So no clear barrier over the gas was seen, but the potential may hide one further in. The layer moved by up to 0.4 Å in that relaxation, so a point further in may lie higher.", "in_rev-vdW-DF2": {"apart": {"WCl5*": "W to 2 Si; Cl to 1 Si (×2)"}, "at_the_top": {"bonds_to_the_slab_Å": {"W1–Si(s)": [2.49, 2.53], "Cl3–Si(s)": [2.15], "Cl5–Si(s)": [2.38]}, "own_bonds_Å": {"W1–Cl2": 2.38, "W1–Cl4": 2.3, "W1–Cl5": 2.36, "W1–Cl6": 2.31}, "bader_charge_e": -1.38, "bader_charges_e": {"W1": 1.41, "Cl2": -0.53, "Cl3": -0.71, "Cl4": -0.51, "Cl5": -0.53, "Cl6": -0.5}, "work_function_eV": {"the_layer_alone": 3.76, "with_it": 4.67}, "wavenumbers_cm-1": "38i 56 67 88 103 120 122 132 153 173 187 197 202 280 293 326 337 369", "to_the_nearest_spectators_Å": ["Cl4–H(l) 2.45", "Cl3–H(l) 2.50", "Cl5–H(l) 2.71"], "structure_Å": "W1 0.00 0.00 1.68; Cl2 0.10 -0.08 4.06; Cl3 2.62 -1.95 2.04; Cl4 -0.85 -2.13 1.88; Cl5 -1.40 1.85 2.12; Cl6 2.02 1.11 1.81; Si(s) 0.23 -1.08 -0.60; Si(s) -0.60 1.61 -0.12; Si(s) 2.79 -1.87 -0.10; H(l) -2.75 -3.08 3.10; H(l) 1.47 -4.17 1.99; H(l) 0.67 3.56 1.73"}}, "notes": ["Where a top lies below the reactants or the products, the barrier is only the rise to the higher of those.", "In RPBE the reactant lies above the free molecule at this structure, so barriers and rates from that state mean little there."], "notes_on_the_results": {"doubts": ["Another path has a saddle in rev-vdW-DF2, at +0.70 eV from this top."]}, "run_times": ["a search for a fragment's layers with the learned potential PET-MAD (165 atoms): 5,395 s on 16 vCPUs (AMD EPYC).", "anneals by molecular dynamics, and relaxations with a learned potential, and not DFT (120 atoms): 59 s on one shared H100.", "relaxations with a learned potential, and not DFT (120 atoms): 2 s on one shared H100.", "rev-vdW-DF2 relaxation of a slab in our DFT code, 5 runs (120 atoms): 262 to 841 s each on 16 vCPUs (AMD EPYC, Intel Xeon).", "rev-vdW-DF2 single point on a slab in our DFT code, with a search for lower electronic states, 2 runs (120 atoms): 36 to 214 s each on 16 vCPUs (AMD EPYC, Intel Xeon).", "a search for a fragment's poses with the learned potential PET-MAD (90 atoms): 1,185 s on 16 vCPUs (AMD EPYC).", "a search for a step's saddles with the learned potential PET-MAD, 2 runs (90 to 126 atoms): 1,359 to 1,564 s each on 16 vCPUs (AMD EPYC, Intel Xeon).", "a search for a fragment's poses among spectators with the learned potential PET-MAD (126 atoms): 1,754 s on 16 vCPUs (Intel Xeon).", "rev-vdW-DF2 search for a saddle and its ends in our DFT code, with the learned potential PET-MAD choosing the steps, 2 runs (126 atoms): 2,219 to 5,660 s each on 16 vCPUs (Intel Xeon).", "r²SCAN+rVV10 single point on a slab in our DFT code, with a search for lower electronic states, 2 runs (120 to 126 atoms): 192 to 238 s each on 16 vCPUs (AMD EPYC, Intel Xeon).", "optB88-vdW single point on a slab in our DFT code, with a search for lower electronic states, 2 runs (120 to 126 atoms): 50 to 80 s each on 16 vCPUs (AMD EPYC).", "RPBE single point on a slab in our DFT code, with a search for lower electronic states, 2 runs (120 to 126 atoms): 39 to 56 s each on 16 vCPUs (AMD EPYC).", "rev-vdW-DF2 relaxation of a held top in our DFT code, with the learned potential PET-MAD choosing the steps (126 atoms): 222 s on 16 vCPUs (AMD EPYC).", "rev-vdW-DF2 single point on a slab in our DFT code, with a search for lower electronic states (126 atoms): 141 s on 32 vCPUs (AMD EPYC).", "rev-vdW-DF2 force constants of an adsorbate by finite differences in our DFT code (126 atoms): 1,323 s on 16 vCPUs (Intel Xeon)."]}